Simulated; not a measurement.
{"formula": "Ti5MoZn4", "space_group": "P4/mmm", "property": "phonon-limited electrical resistivity", "method": {"name": "An attempt at harmonic phonons and their coupling to each spin's electrons by linear response in PBEsol, without spin–orbit coupling", "program": "dft", "known_error": "It leaves out magnons and disorder of the spins, and in our tests it gave 0.24 to 0.79 times the measured resistivities of seven magnets that are ordered at 300 K, and Fe's current a polarisation of 21%, against 77% measured in a film (arXiv:2412.20531)."}, "notes": ["It's in PBEsol since we don't run r²SCAN's linear response on magnets."], "caution": "The crystal's structure or ground state is in some doubt; see the notes after the results.", "values": {"resistivity_300K_microohm_cm": null}, "structure": {"cell": {"a": 3.185, "c": 15.328}, "sites": [["Ti", "1a", 0, 0, 0], ["Ti", "2g", 0, 0, 0.1994], ["Ti", "2g", 0, 0, 0.4042], ["Mo", "1d", 0.5, 0.5, 0.5], ["Zn", "2h", 0.5, 0.5, 0.0992], ["Zn", "2h", 0.5, 0.5, 0.3017]], "relaxed_in": "r²SCAN", "starting_structure": "a calculated one from the Alexandria database"}, "ground_state": {"method": "r²SCAN", "program": "dft", "energy_above_hull_meV_per_atom": 19, "magnetic_order": "antiferromagnetic"}, "notes_on_the_results": {"notes": ["No value is given. PBEsol loses its moments, so the response would be of another state than the ground state's. Either state may be the real one.", "The remaining notes are on the crystal's structure and ground state.", "Only some starts reach its moments, and DFT often gives such a metal moments that the real one lacks, so this one's may not be real.", "In its magnetic order, a distortion strains the crystal by up to 0.7%, which is averaged out in the structure that is given."]}, "run_times": {"this_property": ["PBEsol single point, 2 runs (20 atoms): 39 s (35 k-points, spin-polarised) and 67 s (288 k-points) on 4 vCPUs (Intel Xeon).", "PBEsol single point (20 atoms, 288 k-points, spin-polarised): 50 s on 16 vCPUs (Intel Xeon).", "PBEsol relaxation (20 atoms, 120 k-points, 5 steps): 25 s on 16 vCPUs (Intel Xeon).", "Together these used 27 vCPU-minutes."]}}